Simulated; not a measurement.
{"formula": "MnO", "space_group": "R-3m", "property": "the optical frequencies, with the atoms that move in each", "method": {"name": "lattice dynamics at Γ, starting from the crystal as relaxed in vdW-DF3-opt2", "program": "VASP 6.6.1", "run_in": "vdW-DF3-opt2", "as_run": ["VASP calculated the vibrations at Γ from displacements in vdW-DF3-opt2, for the relaxed crystal, in its magnetic order."], "in_general": "The harmonic frequencies at the zone centre of the primitive cell are calculated in the ground state's own method and magnetic order, for a metal or an insulator. They leave out the longitudinal shift, anharmonicity and the rest of the zone, so they can't show that a crystal is stable. Against 15 or more crystals' measurements, r²SCAN's and HSE06's highest frequency was typically 2 or 3% off, more if soft. Our DFT code gives the force constants, or VASP the forces on displaced atoms, from which our own scripts take them. The scripts impose the crystal's symmetry and the acoustic sum rule, and find the modes."}, "notes": ["VASP calculated the vibrations at Γ from displacements in vdW-DF3-opt2, for the relaxed crystal, in its magnetic order."], "structure": {"cell": {"a": 3.158, "c": 7.356}, "sites": [["Mn", "3a", 0, 0, 0], ["O", "3b", 0, 0, 0.5]], "relaxed_in": "vdW-DF3-opt2", "starting_structure": "a measured one from the Crystallography Open Database"}, "values": {"lowest_optical_vibration_at_Γ_in_cm⁻¹": 88, "highest_vibration_at_Γ_without_the_longitudinal_shift_in_cm⁻¹": 279}, "notes_on_the_results": {"notes": ["Optical vibrations at Γ in cm⁻¹, each with the element that has the largest share of its kinetic energy: 88 (×2, 77% O), 279 (77% O). In a polar crystal these are the transverse frequencies.", "Each element's frequency in cm⁻¹, if one of its atoms moved in every primitive cell, all in step, with the other atoms held, as a root mean square over sites and directions: Mn 84 and O 155. That leaves out the forces between an atom and its own copies, the nearest 3.1 Å away, so an atom that moved alone could be far faster. The root mean square of all the frequencies at Γ, with the three acoustic ones as zero, is 125 cm⁻¹."]}, "run_times": {"this_calculation": ["VASP, vdW-DF3-opt2 forces in one displaced cell for Γ phonons, 2 runs (4 atoms, 500 k-points, spin-polarised): 2.0 to 2.6 min each on 16 vCPUs (AMD EPYC)."]}}